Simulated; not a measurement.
{"formula": "GeIrS4", "space_group": "C2/m", "property": "electric field gradients and quadrupole couplings", "method": {"name": "r²SCAN+rVV10", "program": "dft", "known_error": "These runs use's own PAW data, which differ from the ground state's."}, "notes": ["The gradients are for atoms at rest. Vzz is the tensor's principal value of largest size. A coupling is the size of eQVzz/h, for the isotope's tabulated quadrupole moment Q (Stone, IAEA, INDC(NDS)-0833, 2021). A site's number counts its element's sites in the structure's order.", "Spin–orbit coupling is left out, which can move the gradients at and beside Ir. In our tests it moved some heavy elements' by next to nothing, and Bi's in Bi₂Se₃ by over half."], "caution": "Some of these results are doubtful; see the notes after them.", "structure": {"cell": {"a": 10.895, "b": 3.5, "c": 6.034, "beta": 99.09}, "sites": [["Ge", "2a", 0, 0, 0], ["Ir", "2d", 0, 0.5, 0.5], ["S", "4i", 0.1161, 0, 0.3694], ["S", "4i", 0.3788, 0, 0.1446]], "relaxed_in": "r²SCAN+rVV10", "starting_structure": "a calculated one from the Alexandria database"}, "values": {"sites": {"Ge": {"Vzz_1e21_V_per_m2": -4.99, "asymmetry": 0.59, "isotope": "73Ge", "quadrupole_coupling_size_MHz": 23.6, "highest_NQR_line_MHz": 3.83}, "Ir": {"Vzz_1e21_V_per_m2": -11.1, "asymmetry": 0.67, "Vzz_axis": "at 14° to its shortest bond (to S)", "isotope": "191Ir", "quadrupole_coupling_size_MHz": 219, "highest_NQR_line_MHz": 117}, "S1": {"Vzz_1e21_V_per_m2": -4.4, "asymmetry": 0.14, "isotope": "33S", "quadrupole_coupling_size_MHz": 7.38, "highest_NQR_line_MHz": 3.7}, "S2": {"Vzz_1e21_V_per_m2": -3.57, "asymmetry": 0.06, "isotope": "33S", "quadrupole_coupling_size_MHz": 5.99, "highest_NQR_line_MHz": 3.0}}}, "ground_state": {"method": "r²SCAN+rVV10", "program": "dft", "energy_above_hull_meV_per_atom": 90, "magnetic_order": "none"}, "notes_on_the_results": {"notes": ["By Löwdin's projections in the DFT code, Ir's d orbitals hold 7.73 electrons, and dxy + dx²−y² − (dxz + dyz)/2 − dz² is −0.03, with z along the axis of Vzz. These counts move charge from anions to cations, so they compare only between sites with like neighbours, and to about 0.03 electron. A positive imbalance makes Vzz more positive, but uneven p orbitals, which aren't counted, often outweigh it.", "The gradient at Ir is less sure than the known error says.", "At Ge, S1 and S2, a coarser mesh of k-points may change the gradient by up to a quarter, or by 0.04 × 10²¹ V/m² where it is small."]}, "run_times": {"this_property": ["r²SCAN+rVV10 single point with electric field gradients (6 atoms, 3,840 k-points): 2.2 min on 4 vCPUs (Intel Xeon).", "r²SCAN+rVV10 single point with electric field gradients on a coarser k-mesh as a check (6 atoms, 1,728 k-points): 91 s on 4 vCPUs (Intel Xeon).", "r²SCAN+rVV10 single point (6 atoms, 784 k-points): 7 s on 16 vCPUs (AMD EPYC).", "Together these used 17 vCPU-minutes."]}}